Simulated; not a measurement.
{"material": "In₀.₁₈₇₅Ga₀.₈₁₂₅N/In₀.₀₆₂₅Ga₀.₉₃₇₅N on GaN(0001)", "family": "junctions of wurtzite nitrides and oxides", "design": {"substrate": "GaN", "face": "0001", "first": "In0.1875Ga0.8125N", "second": "In0.0625Ga0.9375N"}, "junction": "In₀.₁₈₇₅Ga₀.₈₁₂₅N/In₀.₀₆₂₅Ga₀.₉₃₇₅N on GaN(0001)", "substrate": "GaN", "face": "0001", "method": "VASP 6.6.1, with our DFT code for larger cells. Each layer is strained to the substrate's lattice and relaxed in r²SCAN+rVV10. Its band edges are HSE06's, plus the shift that spin–orbit coupling gives the valence edge in r²SCAN. In the first layer, the runs without and with the coupling were repeated with a tighter solver, and the shift is from those. A superlattice of the two, relaxed in r²SCAN, lines them up. An alloy's conduction edge is the centre of its lowest unfolded valley. For the first layer, our DFT code then relaxed the small cell and several random ones of 256 atoms in r²SCAN+rVV10, under the same strain, and calculated their levels in HSE06. The random cells' mean edges take the place of the small cell's. They are lined up with that cell by the mean potential at their atoms. The two programs' energies are matched at the small cell's highest filled and lowest empty levels, and our DFT code's unfolded weights are scaled to match VASP's in the small cell. The superlattice, the spin–orbit shift and the structures that are shown are the small cell's.", "check_against_measurements": {"summary": "Against ten measured wurtzite junctions, all with GaN or ZnO as one side, changes in the barrier for holes were worse than predicting none. That comes from ScAlN on GaN, which missed a second-hand value (Jin et al., 2020, as quoted by Lonergan et al., 2026) by 0.79 eV. Our DFT code gives the same barrier within 0.01, and the cause is unchecked. Scandium was left out of these rules after that was seen. The other nine missed by 0.07 on average, where their measured barriers average only 0.11 and none is over 0.25, so they miss the bar too. Of four barriers for electrons, two came out at about half the measured value, and one at over twice it. Larger barriers are unchecked, and the gaps weren't scored.", "properties": {"barrier for electrons": {"bar": "missed, with only four measured junctions against the six needed, which were 0.18 eV off on barriers that average 0.33", "least_change_taken_as_resolved": "0.35 eV"}, "barrier for holes": {"bar": "missed, with an error in a change of 0.25 eV, or 0.09 without one junction with scandium, where predicting no change has 0.17 and the bar is half of that", "least_change_taken_as_resolved": "0.35 eV"}}, "failed": {"barrier for holes, counting one junction with scandium, which was then left out of the family": "an error in a change of 0.25 eV, against a bar of 0.09 and 0.17 for predicting no change"}}, "limits": "The atoms are at rest and the interfaces abrupt. Each layer is taken as coherent and uniform, whether or not it could be grown so. This method's gaps are mostly too small, by up to about 0.3 eV in cubic III–V compounds, 0.5 in cubic II–VI ones and 0.9 in ZnO, so it can close a narrow gap that is really open. On this polar face the layers' polarisation gives them fields. The barriers are the steps at the interfaces, without those. In the first layer, the small cell lines indium up in a chain, which tends to lift and split its top valence levels. That is why the edges are from larger cells. The splitting and the structures that are shown, the superlattice's too, have the chain, and aren't the random alloy's. The random cells' standard errors are only from the scatter between them, and their edges aren't known to have converged with their size. The alloy of the second layer has only its small cell. An alloy's small cell can split its top valence bands without any strain, which lifts its valence edge. The small cell also mixes the valleys, so the conduction edge can lie 0.3 eV or more above the cell's lowest level, and is then uncertain by about 0.1. The line-up is the mean over two cuts of the alloy's cell, of which the first is shown. The check against measurements was made without the larger cells or the tighter solver, so it doesn't test those steps.", "definition": "A barrier is the step in energy that a carrier meets in passing from the first layer into the second, as the mean of the superlattice's two interfaces. For electrons it is the second layer's conduction edge less the first's, and for holes the first layer's valence edge less the second's.", "barriers_eV": {"HSE06": {"electrons": 0.334, "holes": 0.114}, "HSE06 with spin–orbit coupling": {"electrons": 0.334, "holes": 0.111}}, "alignment_as_calculated": "of type I, with both carriers in the first layer, though its smaller barrier is near enough to zero for the method's error to change the type", "fields_along_0001_in_the_superlattices_layers_MV_per_cm": [-1.2, 1.8], "first_layer": {"material": "In0.1875Ga0.8125N", "cell": "one special quasirandom structure of 32 atoms, and 6 random cells of 256 for its edges", "unstrained_a_by_Vegards_law_A": 3.25, "mean_strain_in_plane_percent": -2.09, "strain_along_growth_axis_percent": 1.33, "mean_tensile_stress_in_plane_GPa": -8.6, "mean_bond_lengths_A": {"Ga–N": 1.942, "In–N": 2.092}, "band_gap_eV": {"HSE06": 2.516, "HSE06 with spin–orbit coupling": 2.517}, "standard_errors_of_the_random_cells_mean_eV": {"valence_edge": 0.007, "conduction_edge": 0.005, "gap": 0.012}, "small_cells_HSE06_valleys_above_its_own_conduction_edge_eV": {"Γ": [0.0], "U": [2.42, 2.39, 2.42], "K": [3.28], "M": [3.66, 3.71, 3.66]}, "small_cells_r2SCAN_splitting_of_top_two_valence_bands_by_strain_and_its_low_symmetry_eV": 0.085, "small_cells_own_highest_level_above_the_valence_edge_eV": 0.098, "structure_before_relaxing": {"cell_A": [[6.364, 0.0, 0.0], [-3.182, 5.511, 0.0], [0.0, 0.0, 10.697]], "symbols": ["In", "N", "Ga", "N", "Ga", "N", "Ga", "N", "Ga", "N", "Ga", "N", "Ga", "N", "Ga", "N", "In", "N", "Ga", "N", "Ga", "N", "Ga", "N", "Ga", "N", "In", "N", "Ga", "N", "Ga", "N"], "positions_A": [[0.0, 1.837, 1.337], [0.0, 1.837, 3.343], [1.591, 0.919, 4.011], [1.591, 0.919, 0.669], [0.0, 1.837, 6.686], [0.0, 1.837, 8.691], [1.591, 0.919, 9.36], [1.591, 0.919, 6.017], [-1.591, 4.593, 1.337], [-1.591, 4.593, 3.343], [0.0, 3.674, 4.011], [0.0, 3.674, 0.669], [-1.591, 4.593, 6.686], [-1.591, 4.593, 8.691], [0.0, 3.674, 9.36], [0.0, 3.674, 6.017], [3.182, 1.837, 1.337], [3.182, 1.837, 3.343], [4.773, 0.919, 4.011], [4.773, 0.919, 0.669], [3.182, 1.837, 6.686], [3.182, 1.837, 8.691], [4.773, 0.919, 9.36], [4.773, 0.919, 6.017], [1.591, 4.593, 1.337], [1.591, 4.593, 3.343], [3.182, 3.674, 4.011], [3.182, 3.674, 0.669], [1.591, 4.593, 6.686], [1.591, 4.593, 8.691], [3.182, 3.674, 9.36], [3.182, 3.674, 6.017]]}, "structure_after_relaxing": {"cell_A": [[6.364, 0.0, 0.0], [-3.182, 5.511, 0.0], [0.0, 0.0, 10.703]], "symbols": ["In", "N", "Ga", "N", "Ga", "N", "Ga", "N", "Ga", "N", "Ga", "N", "Ga", "N", "Ga", "N", "In", "N", "Ga", "N", "Ga", "N", "Ga", "N", "Ga", "N", "In", "N", "Ga", "N", "Ga", "N"], "positions_A": [[0.0, 1.831, 1.398], [0.0, 1.836, 3.53], [1.601, 0.894, 4.103], [1.576, 0.82, 0.508], [0.0, 1.843, 6.684], [0.0, 1.848, 8.648], [1.583, 0.909, 9.303], [1.594, 0.901, 6.061], [-1.578, 4.608, 1.277], [-1.497, 4.659, 3.253], [-0.0, 3.713, 4.037], [0.0, 3.76, 0.583], [-1.575, 4.587, 6.746], [-1.583, 4.582, 8.679], [-0.0, 3.677, 9.344], [-0.0, 3.688, 6.012], [3.182, 1.819, 1.348], [3.182, 1.734, 3.46], [4.763, 0.894, 4.103], [4.788, 0.82, 0.508], [3.182, 1.821, 6.741], [3.182, 1.839, 8.692], [4.781, 0.909, 9.303], [4.77, 0.901, 6.061], [1.578, 4.608, 1.277], [1.497, 4.659, 3.253], [3.182, 3.716, 4.077], [3.182, 3.776, 0.601], [1.575, 4.587, 6.746], [1.583, 4.582, 8.679], [3.182, 3.687, 9.339], [3.182, 3.674, 6.189]]}}, "second_layer": {"material": "In0.0625Ga0.9375N", "cell": "one special quasirandom structure of 32 atoms", "unstrained_a_by_Vegards_law_A": 3.204, "mean_strain_in_plane_percent": -0.69, "strain_along_growth_axis_percent": 0.42, "mean_tensile_stress_in_plane_GPa": -3.1, "mean_bond_lengths_A": {"Ga–N": 1.945, "In–N": 2.089}, "band_gap_eV": {"HSE06": 2.964, "HSE06 with spin–orbit coupling": 2.962}, "HSE06_valleys_above_conduction_edge_eV": {"Γ": [0.0], "U": [2.26, 2.26, 2.26], "K": [3.16], "M": [3.35, 3.35, 3.35]}, "r2SCAN_splitting_of_top_two_valence_bands_by_strain_and_the_cells_low_symmetry_eV": 0.008, "structure_before_relaxing": {"cell_A": [[6.364, 0.0, 0.0], [-3.182, 5.511, 0.0], [0.0, 0.0, 10.471]], "symbols": ["In", "N", "Ga", "N", "Ga", "N", "Ga", "N", "Ga", "N", "Ga", "N", "Ga", "N", "Ga", "N", "Ga", "N", "Ga", "N", "Ga", "N", "Ga", "N", "Ga", "N", "Ga", "N", "Ga", "N", "Ga", "N"], "positions_A": [[0.0, 1.837, 1.309], [0.0, 1.837, 3.272], [1.591, 0.919, 3.927], [1.591, 0.919, 0.654], [0.0, 1.837, 6.544], [0.0, 1.837, 8.508], [1.591, 0.919, 9.162], [1.591, 0.919, 5.89], [-1.591, 4.593, 1.309], [-1.591, 4.593, 3.272], [0.0, 3.674, 3.927], [0.0, 3.674, 0.654], [-1.591, 4.593, 6.544], [-1.591, 4.593, 8.508], [0.0, 3.674, 9.162], [0.0, 3.674, 5.89], [3.182, 1.837, 1.309], [3.182, 1.837, 3.272], [4.773, 0.919, 3.927], [4.773, 0.919, 0.654], [3.182, 1.837, 6.544], [3.182, 1.837, 8.508], [4.773, 0.919, 9.162], [4.773, 0.919, 5.89], [1.591, 4.593, 1.309], [1.591, 4.593, 3.272], [3.182, 3.674, 3.927], [3.182, 3.674, 0.654], [1.591, 4.593, 6.544], [1.591, 4.593, 8.508], [3.182, 3.674, 9.162], [3.182, 3.674, 5.89]]}, "structure_after_relaxing": {"cell_A": [[6.364, 0.0, 0.0], [-3.182, 5.511, 0.0], [0.0, 0.0, 10.472]], "symbols": ["In", "N", "Ga", "N", "Ga", "N", "Ga", "N", "Ga", "N", "Ga", "N", "Ga", "N", "Ga", "N", "Ga", "N", "Ga", "N", "Ga", "N", "Ga", "N", "Ga", "N", "Ga", "N", "Ga", "N", "Ga", "N"], "positions_A": [[0.0, 1.837, 1.336], [-0.0, 1.837, 3.447], [1.608, 0.909, 3.969], [1.684, 0.865, 0.591], [0.0, 1.837, 6.544], [0.0, 1.837, 8.511], [1.604, 0.911, 9.129], [1.599, 0.914, 5.917], [-1.582, 4.598, 1.297], [-1.587, 4.595, 3.269], [-0.0, 3.694, 3.969], [0.0, 3.781, 0.591], [-1.599, 4.588, 6.548], [-1.602, 4.587, 8.492], [-0.0, 3.69, 9.129], [0.0, 3.684, 5.917], [3.182, 1.827, 1.297], [3.182, 1.832, 3.269], [4.756, 0.909, 3.969], [4.68, 0.865, 0.591], [3.182, 1.846, 6.548], [3.182, 1.85, 8.492], [4.76, 0.911, 9.129], [4.765, 0.914, 5.917], [1.582, 4.598, 1.297], [1.587, 4.595, 3.269], [3.182, 3.674, 3.913], [3.182, 3.674, 0.661], [1.599, 4.588, 6.548], [1.602, 4.587, 8.492], [3.182, 3.674, 9.166], [3.182, 3.674, 5.872]]}}, "superlattice_before_relaxing": {"cell_A": [[6.364, 0.0, 0.0], [-3.182, 5.511, 0.0], [0.0, 0.0, 31.762]], "symbols": ["In", "N", "Ga", "N", "Ga", "N", "Ga", "N", "Ga", "N", "Ga", "N", "Ga", "N", "Ga", "N", "In", "N", "Ga", "N", "Ga", "N", "Ga", "N", "Ga", "N", "In", "N", "Ga", "N", "Ga", "N", "In", "N", "Ga", "N", "Ga", "N", "Ga", "N", "In", "N", "Ga", "N", "Ga", "N", "In", "N", "In", "N", "Ga", "N", "Ga", "N", "Ga", "N", "Ga", "N", "Ga", "N", "Ga", "N", "Ga", "N", "Ga", "N", "Ga", "N", "Ga", "N", "Ga", "N", "Ga", "N", "Ga", "N", "Ga", "N", "Ga", "N", "In", "N", "Ga", "N", "Ga", "N", "Ga", "N", "Ga", "N", "Ga", "N", "Ga", "N", "Ga", "N"], "positions_A": [[0.0, 1.831, 1.398], [0.0, 1.836, 3.53], [1.601, 0.894, 4.103], [1.576, 0.82, 0.508], [0.0, 1.843, 6.684], [0.0, 1.848, 8.648], [1.583, 0.909, 9.303], [1.594, 0.901, 6.061], [-1.578, 4.608, 1.277], [-1.497, 4.659, 3.253], [-0.0, 3.713, 4.037], [0.0, 3.76, 0.583], [-1.575, 4.587, 6.746], [-1.583, 4.582, 8.679], [-0.0, 3.677, 9.344], [0.0, 3.688, 6.012], [3.182, 1.819, 1.348], [3.182, 1.734, 3.46], [4.763, 0.894, 4.103], [4.788, 0.82, 0.508], [3.182, 1.821, 6.741], [3.182, 1.839, 8.692], [4.781, 0.909, 9.303], [4.77, 0.901, 6.061], [1.578, 4.608, 1.277], [1.497, 4.659, 3.253], [3.182, 3.716, 4.077], [3.182, 3.776, 0.601], [1.575, 4.587, 6.746], [1.583, 4.582, 8.679], [3.182, 3.687, 9.339], [3.182, 3.674, 6.189], [0.0, 1.831, 12.101], [0.0, 1.836, 14.233], [1.601, 0.894, 14.806], [1.576, 0.82, 11.211], [-1.578, 4.608, 11.979], [-1.497, 4.659, 13.956], [-0.0, 3.713, 14.74], [0.0, 3.76, 11.286], [3.182, 1.819, 12.05], [3.182, 1.734, 14.162], [4.763, 0.894, 14.806], [4.788, 0.82, 11.211], [1.578, 4.608, 11.979], [1.497, 4.659, 13.956], [3.182, 3.716, 14.78], [3.182, 3.776, 11.304], [0.0, 1.837, 17.39], [0.0, 1.837, 19.501], [1.608, 0.909, 20.023], [1.684, 0.865, 16.645], [0.0, 1.837, 22.598], [0.0, 1.837, 24.565], [1.604, 0.911, 25.183], [1.599, 0.914, 21.971], [-1.582, 4.598, 17.351], [-1.587, 4.595, 19.323], [-0.0, 3.694, 20.023], [0.0, 3.781, 16.645], [-1.599, 4.588, 22.602], [-1.602, 4.587, 24.546], [-0.0, 3.69, 25.183], [0.0, 3.684, 21.971], [3.182, 1.827, 17.351], [3.182, 1.832, 19.323], [4.756, 0.909, 20.023], [4.68, 0.865, 16.645], [3.182, 1.846, 22.602], [3.182, 1.85, 24.546], [4.76, 0.911, 25.183], [4.765, 0.914, 21.971], [1.582, 4.598, 17.351], [1.587, 4.595, 19.323], [3.182, 3.674, 19.967], [3.182, 3.674, 16.715], [1.599, 4.588, 22.602], [1.602, 4.587, 24.546], [3.182, 3.674, 25.22], [3.182, 3.674, 21.926], [0.0, 1.837, 27.862], [0.0, 1.837, 29.973], [1.608, 0.909, 30.495], [1.684, 0.865, 27.117], [-1.582, 4.598, 27.823], [-1.587, 4.595, 29.795], [-0.0, 3.694, 30.495], [0.0, 3.781, 27.117], [3.182, 1.827, 27.823], [3.182, 1.832, 29.795], [4.756, 0.909, 30.495], [4.68, 0.865, 27.117], [1.582, 4.598, 27.823], [1.587, 4.595, 29.795], [3.182, 3.674, 30.439], [3.182, 3.674, 27.187]]}, "superlattice_after_relaxing": {"cell_A": [[6.364, 0.0, 0.0], [-3.182, 5.511, 0.0], [0.0, 0.0, 31.762]], "symbols": ["In", "N", "Ga", "N", "Ga", "N", "Ga", "N", "Ga", "N", "Ga", "N", "Ga", "N", "Ga", "N", "In", "N", "Ga", "N", "Ga", "N", "Ga", "N", "Ga", "N", "In", "N", "Ga", "N", "Ga", "N", "In", "N", "Ga", "N", "Ga", "N", "Ga", "N", "In", "N", "Ga", "N", "Ga", "N", "In", "N", "In", "N", "Ga", "N", "Ga", "N", "Ga", "N", "Ga", "N", "Ga", "N", "Ga", "N", "Ga", "N", "Ga", "N", "Ga", "N", "Ga", "N", "Ga", "N", "Ga", "N", "Ga", "N", "Ga", "N", "Ga", "N", "In", "N", "Ga", "N", "Ga", "N", "Ga", "N", "Ga", "N", "Ga", "N", "Ga", "N", "Ga", "N"], "positions_A": [[-0.0, 1.834, 1.398], [0.0, 1.836, 3.537], [1.598, 0.896, 4.115], [1.595, 0.814, 0.568], [0.0, 1.844, 6.685], [0.0, 1.851, 8.641], [1.582, 0.911, 9.285], [1.593, 0.902, 6.068], [-1.578, 4.61, 1.327], [-1.498, 4.657, 3.29], [-0.0, 3.708, 4.053], [-0.0, 3.78, 0.636], [-1.573, 4.588, 6.744], [-1.581, 4.586, 8.671], [0.0, 3.679, 9.327], [0.0, 3.686, 6.02], [3.182, 1.837, 1.393], [3.182, 1.737, 3.494], [4.766, 0.896, 4.115], [4.769, 0.814, 0.568], [3.182, 1.82, 6.739], [3.182, 1.839, 8.686], [4.782, 0.911, 9.285], [4.771, 0.902, 6.068], [1.578, 4.61, 1.327], [1.498, 4.657, 3.29], [3.182, 3.717, 4.103], [3.182, 3.787, 0.632], [1.573, 4.588, 6.744], [1.581, 4.586, 8.671], [3.182, 3.69, 9.313], [3.182, 3.675, 6.206], [0.0, 1.835, 12.079], [0.0, 1.839, 14.217], [1.619, 0.886, 14.736], [1.572, 0.825, 11.189], [-1.581, 4.609, 11.939], [-1.507, 4.653, 13.904], [0.0, 3.733, 14.68], [-0.0, 3.761, 11.263], [3.182, 1.829, 12.0], [3.182, 1.753, 14.104], [4.745, 0.886, 14.736], [4.792, 0.825, 11.189], [1.581, 4.609, 11.939], [1.507, 4.653, 13.904], [3.182, 3.721, 14.76], [3.182, 3.783, 11.266], [0.0, 1.842, 17.375], [0.0, 1.831, 19.494], [1.603, 0.905, 20.047], [1.685, 0.84, 16.67], [-0.0, 1.831, 22.616], [-0.0, 1.834, 24.568], [1.606, 0.91, 25.181], [1.596, 0.912, 21.982], [-1.565, 4.594, 17.423], [-1.577, 4.588, 19.371], [0.0, 3.677, 20.057], [0.0, 3.797, 16.632], [-1.601, 4.585, 22.607], [-1.603, 4.588, 24.541], [-0.0, 3.691, 25.17], [-0.0, 3.675, 21.99], [3.182, 1.797, 17.399], [3.182, 1.814, 19.356], [4.762, 0.905, 20.047], [4.679, 0.84, 16.67], [3.182, 1.841, 22.608], [3.182, 1.847, 24.542], [4.758, 0.91, 25.181], [4.768, 0.912, 21.982], [1.566, 4.594, 17.423], [1.578, 4.588, 19.371], [3.182, 3.662, 19.986], [3.182, 3.669, 16.883], [1.601, 4.585, 22.607], [1.603, 4.588, 24.541], [3.182, 3.673, 25.208], [3.182, 3.668, 21.935], [-0.0, 1.846, 27.84], [0.0, 1.855, 29.944], [1.605, 0.901, 30.432], [1.685, 0.868, 27.107], [-1.583, 4.595, 27.797], [-1.589, 4.59, 29.75], [-0.0, 3.713, 30.465], [-0.0, 3.785, 27.092], [3.182, 1.836, 27.81], [3.182, 1.851, 29.775], [4.759, 0.901, 30.432], [4.679, 0.868, 27.107], [1.583, 4.595, 27.797], [1.589, 4.59, 29.75], [3.182, 3.697, 30.429], [3.182, 3.675, 27.161]]}, "run_times": ["r²SCAN+rVV10 relaxation of the 32-atom cell in our DFT code (32 atoms): 26 s on 16 vCPUs (AMD EPYC).", "HSE06 levels of the 32-atom cell in our DFT code (32 atoms): 38 s on 16 vCPUs (AMD EPYC).", "r²SCAN+rVV10 relaxation of a random cell of 256 atoms in our DFT code, 6 runs (256 atoms): 182 to 248 s each on 32 vCPUs (AMD EPYC, Intel Xeon).", "HSE06 levels of a random cell of 256 atoms in our DFT code, 6 runs (256 atoms): 16 to 20 s each on one H200."]}